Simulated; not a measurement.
{"formula": "Nb4Ir5Ga", "space_group": "Pmmm", "property": "plasma frequency and Fermi velocity", "method": {"name": "r²SCAN", "program": "The DFT code and BoltzTraP2 26.3.1", "known_error": "In our tests on 28 metals, its plasma frequencies missed the measured ones by 13% in the median and were mostly too high, most of all in the magnets Fe and FeSn, at 1.7 and 2.6 times the measured."}, "notes": ["BoltzTraP2 interpolated the bands from 4025 irreducible k-points. The sums over the Fermi surface are at 300 K, without spin–orbit coupling. The plasma frequency is Drude's, unscreened. All electrons are taken to have one mean free path λ, which isn't calculated. Correlations that make electrons heavier are left out."], "values": {"plasma_frequency_eV": 5.73, "rms_fermi_velocity_1e5_m_per_s": 5.4, "resistivity_times_mean_free_path_1e-16_ohm_m2": 8.79, "lowest_plasma_frequency_eV": 3.61, "highest_plasma_frequency_eV": 6.93, "resistivity_times_mean_free_path_along_best_axis_1e-16_ohm_m2": 6.09, "resistivity_times_mean_free_path_along_worst_axis_1e-16_ohm_m2": 19.8}, "structure": {"cell": {"a": 2.864, "b": 3.8, "c": 14.291}, "sites": [["Nb", "2q", 0, 0, 0.0982], ["Nb", "2q", 0, 0, 0.3024], ["Ir", "1f", 0.5, 0.5, 0], ["Ir", "2t", 0.5, 0.5, 0.2011], ["Ir", "2t", 0.5, 0.5, 0.4043], ["Ga", "1c", 0, 0, 0.5]], "relaxed_in": "r²SCAN", "starting_structure": "a calculated one from the Alexandria database"}, "ground_state": {"method": "r²SCAN", "program": "dft", "energy_above_hull_meV_per_atom": 69, "magnetic_order": "none"}, "notes_on_the_results": {"notes": ["The plasma frequency is 6.93 eV along a, 6.11 along b and 3.61 along c, with a root mean square of 5.73. On their own k-mesh, these sums have 0.67 states per eV and atom at the Fermi level.", "The resistivity times λ is 6.09 × 10⁻¹⁶ Ω m² along a, 7.91 along b and 19.8 along c, with a harmonic mean of 8.79."]}, "run_times": {"this_property": ["r²SCAN single point with band energies, 13 runs (10 atoms, 280 k-points): from 11 s (bands at 106 k-points) to 31 s (bands at 1,007 k-points) on 16 vCPUs (AMD EPYC), summing to 4.6 min.", "BoltzTraP2, band interpolation and Boltzmann transport, 4 runs (10 atoms, 12 bands): from 9 s (106 irreducible k-points) to 23 s (1,612 irreducible k-points) on 4 vCPUs (Intel Xeon), summing to 56 s.", "BoltzTraP2, band interpolation and Boltzmann transport (10 atoms, 12 bands, 4,025 irreducible k-points): 67 s on 32 vCPUs (AMD EPYC).", "Together these used 1.9 vCPU-hours."]}}